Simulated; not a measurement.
{"formula": "Cu2CrO4", "space_group": "I4_1/amd", "property": "magnetic ground state among collinear orders", "method": {"name": "r²SCAN+U (U = 3 eV on Cu and 1 eV on Cr)", "program": "dft", "known_error": "On oxides and halides with a U in our tests, it told rightly whether a magnet has a net moment or is an antiferromagnet in 158 of 184, missed measured ordered moments by 0.3 μB on average, and gave an order to 10 of 11 that really have none. Its competing phases and elements may have used any of our builds. Put on one zero, their energies agreed within 0.13 meV per atom in nine of ten, but about one magnetic run in fifty ended in another state."}, "notes": ["The moments are spins alone, and a site's is that within a sphere whose radius is about 0.4 of its atom's shortest bond.", "In our tests on ten oxides and oxychlorides of divalent Cu, the gap in r²SCAN with a U missed measured ones by 0.4 eV on average, and was from 1.0 too narrow to 0.4 too wide.", "With a U, an order of the d orbitals can distort a crystal far more than it really does."], "caution": "Some of these results are doubtful; see the notes after them.", "structure": {"origin_choice": 2, "cell": {"a": 5.591, "c": 9.481}, "sites": [["Cu", "8c", 0, 0, 0], ["Cr", "4b", 0, 0.25, 0.375], ["O", "16h", 0, 0.0057, 0.7359]], "relaxed_in": "r²SCAN+U (U = 3 eV on Cu and 1 eV on Cr)", "starting_structure": "a calculated one from the Open Quantum Materials Database"}, "values": {"magnetic_order": "ferrimagnetic", "kind_of_order_is_decided_in_this_method": true, "net_moment_μB_per_formula_unit": 0.0, "site_moments_μB": {"Cu": 0.64, "Cr": -1.41, "O": 0.11}, "list_of_orders": [{"order": "the ground state's order (spins opposed in none of the Cu–Cu pairs at 2.80 Å, none at 3.09 Å, all of the Cr–Cu pairs at 3.34 Å and none of the Cr–Cr pairs at 3.67 Å)", "energy_meV_per_magnetic_atom": 0}, {"order": "spins opposed in half of the Cu–Cu pairs at 2.80 Å, half at 3.09 Å, 3/4 of the Cr–Cu pairs at 3.34 Å and none of the Cr–Cr pairs at 3.67 Å", "energy_meV_per_magnetic_atom": 22}, {"order": "spins opposed in half of the Cu–Cu pairs at 2.80 Å, half at 3.09 Å, half of the Cr–Cu pairs at 3.34 Å and half of the Cr–Cr pairs at 3.67 Å", "energy_meV_per_magnetic_atom": 40}, {"order": "spins opposed in all of the Cu–Cu pairs at 2.80 Å, half at 3.09 Å, half of the Cr–Cu pairs at 3.34 Å and all of the Cr–Cr pairs at 3.67 Å", "energy_meV_per_magnetic_atom": 41}]}, "ground_state": {"method": "r²SCAN+U", "program": "dft", "energy_above_hull_meV_per_atom": 97}, "notes_on_the_results": {"notes": ["By their coarse meshes of k-points, the list's energies can be several meV off.", "The crystal's relaxation moved far from the starting structure.", "The crystal's relaxation began in space group Fd-3m with 14 atoms in the primitive cell, and didn't keep that symmetry.", "Spins are parallel out to 3.09 Å, and opposed in all of the Cr–Cu pairs at 3.34 Å and in none of the Cr–Cr pairs at 3.67 Å.", "This is the lowest state found from 24 collinear starts. The list's distances and energies, per Cu or Cr atom, are from rougher runs with fewer k-points, on the structure relaxed from parallel spins. Some spins of a parallel start turned over by themselves, so there is no relaxed parallel state to compare with. The list leaves out further states, from +41 up.", "The electrons with a U may settle in several states, and this is the lowest that a search found in this cell. The orbitals with a U have less symmetry than the starting structure, and the atoms were free to follow. A run that starts from free atoms' orbitals, with high parallel spins, ends instead in another metallic state. That lies 8 meV per atom above the lowest state that a search of the orbitals finds, with both on a starting guess that a learned potential had relaxed and DFT hadn't."]}}